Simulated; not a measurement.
{"material": "Bi on β-Ga₂O₃(001)", "family": "contacts to zinc oxide and gallium oxide", "design": {"semiconductor": "beta-Ga2O3", "face": "(001)", "contact": "Bi"}, "name": "Bi on β-Ga₂O₃(001)", "semiconductor": "beta-Ga2O3", "semiconductor_face": "(001)", "contact": "Bi", "contact_structure": "arsenic type", "contact_space_group": "R-3m", "spin": "none, so any magnetic order is left out", "terminating_element": null, "segregated_element": null, "method": "Periodic cells of alternating semiconductor and contact, each with two interfaces and its own orientation of the contact, which takes the strain. The learned potential PET-MAD chose each cell's endings and arrangement. The DFT code then relaxed all but the semiconductor's middle in r²SCAN (PAW, 480 eV). A barrier joins r²SCAN's Fermi level to the bulk's HSE06 band edges through the electrostatic potential in that middle. It and the interface energy are means of the cell's two interfaces. The interface energy is against the bulk semiconductor and the strained contact, whose strain energy is the learned potential's, at the chemical potentials given, which are in the middle of any range that is left free, and against the pure element for any added atoms. That with no reservoir has each cell at the potentials that favour it least, of those that the two crystals allow. A relaxation has settled once its forces are under 0.12 eV/Å and the next step promises under 0.03 eV, or once they are under 0.35 eV/Å and two steps have gained under 0.03 eV.", "check_against_measurements": {"summary": "This method failed its comparison with measurements on such contacts. Against published electron barriers of 28 contacts on ZnO and β-Ga₂O₃, it was 0.57 eV off (root mean square), and 0.28 eV too low on average. The difference between two contacts was 0.75 eV off, which is worse than the 0.25 eV of predicting none, as it makes barriers vary with the metal far more than measured ones do. Compounds and interface energies are unchecked. That comparison came before the search was made to favour stoichiometric faces, and a rerun of most of its cases was still worse than predicting none. The calculated gaps of ZnO and β-Ga₂O₃ are only 2.50 and 4.19 eV, against a measured 3.35 (as quoted in Allen's thesis, University of Canterbury, 2008) and 4.88 (as quoted by Mock et al., Physical Review B 96, 245205, 2017), so hole barriers are probably too low. So these values are this method's, and aren't known to be a real contact's.", "properties": {}}, "notes": ["every interface is clean and at 0 K; the search lets the outer 3 to 4 Å of each crystal mix, which for a reactive metal can take up most or all of the contact, as that may be only 11 Å thick", "the search is short and can miss the lowest arrangement, and the barriers have no image lowering or band bending", "the k-mesh is shifted to leave out the zone's centre, so states at a band's very edge aren't sampled; a negative barrier means that the Fermi level lies in the band, and its size is rough", "in choosing the cells, any more or less O than a stoichiometric face has was priced at whichever end of the semiconductor's range of chemical potentials favours it least"], "caution": "Some of these results are doubtful; see the notes after them.", "electron_barrier_eV": 1.16, "hole_barrier_eV": 3.02, "hse06_band_gap_eV": 4.19, "interface_energy_J_per_m2": 1.39, "interface_energy_with_no_reservoir_J_per_m2": 1.39, "values_are": "means over the cells", "cells_without_a_result": 0, "barrier_standard_error_eV": 0.19, "barrier_standard_error_is": "from the 0.27 eV by which such a contact's cells usually scatter", "chemical_potentials_against_the_elements_eV": {"Ga": -2.61, "O": -1.74, "Bi": 0.0}, "cells": [{"contact_face": "(10-11)", "contact_strains_percent": [0.8, -6.1], "area_angstrom2": 74.5, "formula": "Bi28Ga64O96", "electron_barrier_eV": 1.33, "hole_barrier_eV": 2.86, "interface_energy_J_per_m2": 1.34, "rough_electron_barriers_at_the_semiconductors_upper_and_lower_faces_from_the_field_in_its_middle_eV": [1.2, 1.46], "k_mesh": [4, 4, 1], "largest_force_eV_per_angstrom": 0.087, "relaxation_settled": true, "thickest_mixed_layer_angstrom": 0.0, "contact_atoms": 28, "contact_atoms_over_3.6_angstrom_from_the_semiconductors": 16, "structure_from_the_learned_potential": {"lattice_angstrom": [[4.557, 6.128, 0.0], [-7.596, 6.128, 0.0], [-0.698, 0.099, 37.424]], "species": ["Bi", "Bi", "Bi", "Bi", "Bi", "Bi", "O", "O", "O", "O", "Ga", "Ga", "Ga", "Ga", "O", "O", "O", "O", "Ga", "Ga", "Ga", "Ga", "O", "O", "O", "O", "O", "O", "O", "O", "Ga", "Ga", "Ga", "Ga", "O", "O", "O", "O", "Ga", "Ga", "Ga", "Ga", "O", "O", "O", "O", "O", "O", "O", "O", "Ga", "Ga", "Ga", "Ga", "O", "O", "O", "O", "Ga", "Ga", "Ga", "Ga", "O", "O", "O", "O", "O", "O", "O", "O", "Ga", "Ga", "Ga", "Ga", "O", "O", "O", "O", "Ga", "Ga", "Ga", "Ga", "O", "O", "O", "O", "O", "O", "O", "O", "Ga", "Ga", "Ga", "Ga", "O", "O", "O", "O", "Ga", "Ga", "Ga", "Ga", "O", "O", "O", "O", "O", "O", "O", "O", "Ga", "Ga", "Ga", "Ga", "O", "O", "O", "O", "Ga", "Ga", "Ga", "Ga", "O", "O", "O", "O", "O", "O", "O", "O", "Ga", "Ga", "Ga", "Ga", "O", "O", "O", "O", "Ga", "Ga", "Ga", "Ga", "O", "O", "O", "O", "O", "O", "O", "O", "Ga", "Ga", "Ga", "Ga", "O", "O", "O", "O", "Ga", "Ga", "Ga", "Ga", "O", "O", "O", "O", "Bi", "Bi", "Bi", "Bi", "Bi", "Bi", "Bi", "Bi", "Bi", "Bi", "Bi", "Bi", "Bi", "Bi", "Bi", "Bi", "Bi", "Bi", "Bi", "Bi", "Bi", "Bi"], "cartesian_positions_angstrom": [[1.563, 4.064, -12.959], [-4.271, 3.557, -12.936], [-2.899, 9.406, -12.887], [-6.18, 6.132, -12.817], [2.805, 6.823, -12.698], [-1.527, 5.358, -12.129], [-2.917, 6.309, -10.697], [-6.088, 6.206, -10.685], [-0.106, 6.292, -10.67], [3.01, 6.228, -10.659], [1.525, 3.388, -10.238], [0.029, 9.485, -10.21], [-3.033, 9.481, -10.154], [-1.518, 3.41, -10.135], [-0.003, 2.355, -10.011], [-4.572, 8.467, -9.923], [1.551, 8.468, -9.886], [-1.494, 8.552, -9.767], [-4.514, 6.555, -9.579], [1.465, 6.562, -9.518], [-0.007, 0.468, -9.495], [-1.513, 6.66, -9.387], [-4.523, 4.699, -8.878], [1.5, 4.677, -8.863], [-3.059, 10.818, -8.846], [-1.517, 4.68, -8.753], [-6.078, 6.74, -8.141], [3.035, 6.741, -8.12], [-3.045, 6.767, -8.098], [0.013, 6.754, -8.077], [-1.517, 10.981, -7.432], [3.034, 4.848, -7.425], [-3.032, 4.848, -7.41], [-0.009, 4.829, -7.403], [0.0, 2.911, -7.142], [-4.564, 9.065, -7.129], [-3.036, 2.939, -7.1], [-1.518, 9.08, -7.08], [-6.073, 8.061, -6.809], [-1.523, 1.937, -6.798], [-3.044, 8.096, -6.782], [0.003, 8.093, -6.774], [-3.039, 11.337, -6.273], [-4.559, 5.212, -6.276], [1.517, 5.196, -6.274], [-1.518, 5.227, -6.25], [0.001, 7.603, -5.02], [-1.519, 1.475, -5.03], [-3.041, 7.609, -5.026], [-6.075, 7.608, -5.037], [-3.038, 10.878, -4.484], [-4.557, 4.751, -4.484], [1.519, 4.751, -4.484], [-1.519, 4.751, -4.484], [0.0, 3.757, -4.196], [-4.557, 9.885, -4.196], [-3.038, 3.757, -4.196], [-1.519, 9.885, -4.196], [0.0, 1.848, -3.866], [-4.557, 7.976, -3.866], [1.519, 7.976, -3.866], [-1.519, 7.976, -3.866], [-3.038, 12.213, -3.178], [-4.557, 6.085, -3.178], [1.519, 6.085, -3.178], [-1.519, 6.085, -3.178], [0.0, 8.141, -2.462], [-1.519, 2.013, -2.462], [-3.038, 8.141, -2.462], [-6.076, 8.141, -2.462], [0.0, 6.251, -1.775], [3.038, 6.251, -1.775], [-3.038, 6.251, -1.775], [-6.076, 6.251, -1.775], [0.0, 4.341, -1.445], [3.038, 4.341, -1.445], [-3.038, 4.341, -1.445], [-1.519, 10.469, -1.445], [0.0, 9.476, -1.156], [-1.519, 3.348, -1.156], [-3.038, 9.476, -1.156], [1.519, 3.348, -1.156], [0.0, 0.476, -0.616], [-4.557, 6.604, -0.616], [1.519, 6.604, -0.616], [-1.519, 6.604, -0.616], [0.0, 9.008, 0.616], [-1.519, 2.88, 0.616], [-3.038, 9.008, 0.616], [1.519, 2.88, 0.616], [0.0, 0.008, 1.156], [-4.557, 6.136, 1.156], [1.519, 6.136, 1.156], [-1.519, 6.136, 1.156], [0.0, 5.143, 1.445], [3.038, 5.143, 1.445], [-3.038, 5.143, 1.445], [-6.076, 5.143, 1.445], [0.0, 3.233, 1.775], [-4.557, 9.361, 1.775], [-3.038, 3.233, 1.775], [-1.519, 9.361, 1.775], [0.0, 1.343, 2.462], [-4.557, 7.471, 2.462], [1.519, 7.471, 2.462], [-1.519, 7.471, 2.462], [0.0, 9.527, 3.178], [-1.519, 3.399, 3.178], [-3.038, 9.527, 3.178], [1.519, 3.399, 3.178], [0.0, 7.636, 3.866], [-1.519, 1.509, 3.866], [-3.038, 7.636, 3.866], [-6.076, 7.636, 3.866], [0.0, 5.727, 4.196], [3.038, 5.727, 4.196], [-3.038, 5.727, 4.196], [-6.076, 5.727, 4.196], [-4.557, 4.734, 4.484], [-1.519, 4.734, 4.484], [-3.038, 10.861, 4.484], [1.519, 4.734, 4.484], [-0.001, 1.884, 5.03], [-4.557, 8.01, 5.032], [1.523, 8.003, 5.033], [-1.521, 8.002, 5.031], [-4.552, 4.253, 6.261], [-1.524, 4.288, 6.274], [-3.037, 10.394, 6.262], [1.518, 4.287, 6.276], [0.006, 1.41, 6.791], [-1.523, 7.524, 6.791], [1.526, 7.532, 6.796], [-4.558, 7.537, 6.797], [-6.076, 6.536, 7.082], [0.003, 6.552, 7.105], [-3.045, 6.547, 7.129], [3.047, 6.551, 7.138], [3.045, 4.638, 7.41], [-1.514, 10.748, 7.399], [-0.007, 4.655, 7.421], [-3.042, 4.636, 7.424], [-0.014, 2.753, 8.099], [-4.548, 8.879, 8.106], [-3.026, 2.728, 8.12], [-1.531, 8.842, 8.117], [-4.565, 4.773, 8.808], [-3.029, 10.908, 8.817], [1.508, 4.807, 8.857], [-1.514, 4.807, 8.86], [1.514, 2.935, 9.477], [-1.511, 2.895, 9.487], [-0.009, 9.003, 9.505], [-3.04, 9.003, 9.515], [-6.068, 7.181, 9.77], [0.01, 7.109, 9.867], [3.061, 7.095, 9.954], [-3.098, 7.098, 9.939], [-2.984, 12.236, 10.114], [-4.615, 6.086, 10.151], [1.515, 6.092, 10.233], [-1.531, 6.122, 10.208], [-3.026, 3.254, 10.654], [-4.565, 9.417, 10.671], [-0.002, 3.173, 10.704], [-1.52, 9.28, 10.693], [-1.457, 10.89, 12.163], [-0.036, 2.009, 12.541], [-4.714, 9.182, 12.792], [-2.926, 3.292, 12.788], [-1.593, 6.01, 12.923], [1.474, 5.762, 12.973], [-4.069, 6.483, 15.81], [3.94, 5.022, 15.921], [-0.259, 3.372, 15.905], [0.134, 8.056, 15.963], [-1.824, 1.303, 17.504], [-1.481, 5.933, 17.411], [-5.584, 4.432, 17.484], [-5.192, 8.955, 17.412], [-2.561, 8.174, 19.879], [0.948, 0.612, 19.9], [1.171, 5.205, 19.889], [-3.033, 3.712, 19.963], [-0.344, 3.081, 21.463], [0.028, 7.676, 21.489], [-4.112, 6.163, 21.566], [-3.742, 10.734, 21.321]]}, "structure_relaxed_in_r2scan": {"lattice_angstrom": [[4.557, 6.128, 0.0], [-7.596, 6.128, 0.0], [0.671, -0.238, 37.578]], "species": ["Bi", "Bi", "Bi", "Bi", "Bi", "Bi", "O", "O", "O", "O", "Ga", "Ga", "Ga", "Ga", "O", "O", "O", "O", "Ga", "Ga", "Ga", "Ga", "O", "O", "O", "O", "O", "O", "O", "O", "Ga", "Ga", "Ga", "Ga", "O", "O", "O", "O", "Ga", "Ga", "Ga", "Ga", "O", "O", "O", "O", "O", "O", "O", "O", "Ga", "Ga", "Ga", "Ga", "O", "O", "O", "O", "Ga", "Ga", "Ga", "Ga", "O", "O", "O", "O", "O", "O", "O", "O", "Ga", "Ga", "Ga", "Ga", "O", "O", "O", "O", "Ga", "Ga", "Ga", "Ga", "O", "O", "O", "O", "O", "O", "O", "O", "Ga", "Ga", "Ga", "Ga", "O", "O", "O", "O", "Ga", "Ga", "Ga", "Ga", "O", "O", "O", "O", "O", "O", "O", "O", "Ga", "Ga", "Ga", "Ga", "O", "O", "O", "O", "Ga", "Ga", "Ga", "Ga", "O", "O", "O", "O", "O", "O", "O", "O", "Ga", "Ga", "Ga", "Ga", "O", "O", "O", "O", "Ga", "Ga", "Ga", "Ga", "O", "O", "O", "O", "O", "O", "O", "O", "Ga", "Ga", "Ga", "Ga", "O", "O", "O", "O", "Ga", "Ga", "Ga", "Ga", "O", "O", "O", "O", "Bi", "Bi", "Bi", "Bi", "Bi", "Bi", "Bi", "Bi", "Bi", "Bi", "Bi", "Bi", "Bi", "Bi", "Bi", "Bi", "Bi", "Bi", "Bi", "Bi", "Bi", "Bi"], "cartesian_positions_angstrom": [[1.327, 3.695, -12.942], [-4.325, 3.695, -12.915], [-2.954, 9.654, -12.963], [-5.83, 6.322, -12.773], [2.944, 6.224, -12.791], [-1.486, 5.349, -12.112], [-2.904, 6.345, -10.664], [-6.03, 6.239, -10.654], [-0.092, 6.319, -10.658], [3.042, 6.208, -10.674], [1.525, 3.356, -10.217], [0.044, 9.503, -10.21], [-3.018, 9.495, -10.2], [-1.504, 3.415, -10.154], [-0.007, 2.34, -9.914], [-4.542, 8.488, -9.859], [1.563, 8.467, -9.897], [-1.484, 8.58, -9.754], [-4.473, 6.576, -9.529], [1.481, 6.564, -9.545], [0.013, 0.462, -9.489], [-1.497, 6.69, -9.379], [-4.503, 4.701, -8.842], [1.508, 4.679, -8.856], [-3.033, 10.822, -8.846], [-1.505, 4.684, -8.739], [-6.062, 6.743, -8.115], [3.04, 6.738, -8.123], [-3.025, 6.775, -8.067], [0.025, 6.764, -8.072], [-1.504, 10.987, -7.438], [3.039, 4.854, -7.44], [-3.017, 4.852, -7.411], [-0.0, 4.84, -7.416], [0.008, 2.926, -7.098], [-4.56, 9.082, -7.093], [-3.024, 2.943, -7.082], [-1.507, 9.092, -7.055], [-6.067, 8.071, -6.804], [-1.513, 1.938, -6.808], [-3.035, 8.117, -6.777], [0.012, 8.101, -6.778], [-3.035, 11.333, -6.268], [-4.548, 5.208, -6.262], [1.523, 5.199, -6.266], [-1.507, 5.228, -6.239], [0.002, 7.619, -5.012], [-1.518, 1.489, -5.025], [-3.039, 7.625, -5.014], [-6.073, 7.618, -5.023], [-3.038, 10.878, -4.484], [-4.557, 4.751, -4.484], [1.519, 4.751, -4.484], [-1.519, 4.751, -4.484], [0.0, 3.757, -4.196], [-4.557, 9.885, -4.196], [-3.038, 3.757, -4.196], [-1.519, 9.885, -4.196], [0.0, 1.848, -3.866], [-4.557, 7.976, -3.866], [1.519, 7.976, -3.866], [-1.519, 7.976, -3.866], [-3.038, 12.213, -3.178], [-4.557, 6.085, -3.178], [1.519, 6.085, -3.178], [-1.519, 6.085, -3.178], [0.0, 8.141, -2.462], [-1.519, 2.013, -2.462], [-3.038, 8.141, -2.462], [-6.076, 8.141, -2.462], [0.0, 6.251, -1.775], [3.038, 6.251, -1.775], [-3.038, 6.251, -1.775], [-6.076, 6.251, -1.775], [0.0, 4.341, -1.445], [3.038, 4.341, -1.445], [-3.038, 4.341, -1.445], [-1.519, 10.469, -1.445], [0.0, 9.476, -1.156], [-1.519, 3.348, -1.156], [-3.038, 9.476, -1.156], [1.519, 3.348, -1.156], [0.0, 0.476, -0.616], [-4.557, 6.604, -0.616], [1.519, 6.604, -0.616], [-1.519, 6.604, -0.616], [0.0, 9.008, 0.616], [-1.519, 2.88, 0.616], [-3.038, 9.008, 0.616], [1.519, 2.88, 0.616], [0.0, 0.008, 1.156], [-4.557, 6.136, 1.156], [1.519, 6.136, 1.156], [-1.519, 6.136, 1.156], [0.0, 5.143, 1.445], [3.038, 5.143, 1.445], [-3.038, 5.143, 1.445], [-6.076, 5.143, 1.445], [0.0, 3.233, 1.775], [-4.557, 9.361, 1.775], [-3.038, 3.233, 1.775], [-1.519, 9.361, 1.775], [0.0, 1.343, 2.462], [-4.557, 7.471, 2.462], [1.519, 7.471, 2.462], [-1.519, 7.471, 2.462], [0.0, 9.527, 3.178], [-1.519, 3.399, 3.178], [-3.038, 9.527, 3.178], [1.519, 3.399, 3.178], [0.0, 7.636, 3.866], [-1.519, 1.509, 3.866], [-3.038, 7.636, 3.866], [-6.076, 7.636, 3.866], [0.0, 5.727, 4.196], [3.038, 5.727, 4.196], [-3.038, 5.727, 4.196], [-6.076, 5.727, 4.196], [-4.557, 4.734, 4.484], [-1.519, 4.734, 4.484], [-3.038, 10.861, 4.484], [1.519, 4.734, 4.484], [-0.001, 1.864, 5.022], [-4.559, 7.987, 5.026], [1.522, 7.987, 5.024], [-1.522, 7.984, 5.021], [-4.555, 4.248, 6.252], [-1.527, 4.284, 6.264], [-3.039, 10.385, 6.249], [1.518, 4.28, 6.264], [0.003, 1.392, 6.795], [-1.527, 7.506, 6.791], [1.522, 7.515, 6.797], [-4.565, 7.516, 6.8], [-6.081, 6.516, 7.07], [0.001, 6.532, 7.072], [-3.048, 6.527, 7.103], [3.043, 6.531, 7.105], [3.044, 4.62, 7.417], [-1.52, 10.724, 7.409], [-0.008, 4.64, 7.428], [-3.045, 4.621, 7.431], [-0.018, 2.744, 8.083], [-4.555, 8.861, 8.097], [-3.024, 2.715, 8.111], [-1.533, 8.823, 8.104], [-4.569, 4.756, 8.795], [-3.037, 10.887, 8.798], [1.507, 4.796, 8.842], [-1.519, 4.798, 8.846], [1.507, 2.918, 9.478], [-1.513, 2.883, 9.482], [-0.006, 8.984, 9.497], [-3.055, 8.977, 9.511], [-6.078, 7.173, 9.766], [0.011, 7.09, 9.817], [3.074, 7.082, 9.902], [-3.105, 7.075, 9.91], [-2.982, 12.2, 10.142], [-4.629, 6.068, 10.166], [1.525, 6.095, 10.226], [-1.53, 6.116, 10.216], [-3.029, 3.223, 10.658], [-4.581, 9.382, 10.667], [-0.014, 3.168, 10.687], [-1.522, 9.231, 10.68], [-1.537, 10.847, 12.122], [-0.096, 2.03, 12.541], [-4.784, 9.265, 12.807], [-2.89, 3.406, 12.795], [-1.513, 6.08, 12.938], [1.542, 5.888, 12.97], [-4.137, 6.534, 15.766], [3.911, 5.099, 15.811], [-0.356, 3.489, 15.803], [0.042, 8.12, 15.863], [-1.894, 1.4, 17.446], [-1.564, 6.037, 17.405], [-5.677, 4.488, 17.448], [-5.276, 9.064, 17.309], [-2.575, 8.253, 19.887], [0.818, 0.711, 19.85], [1.129, 5.184, 19.864], [-2.995, 3.639, 19.931], [-0.382, 3.121, 21.545], [0.014, 7.661, 21.523], [-4.188, 6.171, 21.423], [-3.801, 10.84, 21.354]]}}, {"contact_face": "(10-11)", "contact_strains_percent": [0.8, -6.1], "area_angstrom2": 74.5, "formula": "Bi28Ga64O96", "electron_barrier_eV": 1.0, "hole_barrier_eV": 3.19, "interface_energy_J_per_m2": 1.43, "k_mesh": [4, 4, 1], "largest_force_eV_per_angstrom": 0.032, "relaxation_settled": true, "thickest_mixed_layer_angstrom": 0.0, "contact_atoms": 28, "contact_atoms_over_3.6_angstrom_from_the_semiconductors": 16, "structure_from_the_learned_potential": {"lattice_angstrom": [[4.557, 6.128, 0.0], [-7.596, 6.128, 0.0], [-2.776, 0.23, 37.488]], "species": ["Bi", "Bi", "Bi", "Bi", "Bi", "O", "O", "O", "O", "Ga", "Ga", "Ga", "Ga", "O", "O", "O", "O", "Ga", "Ga", "Ga", "Ga", "O", "O", "O", "O", "O", "O", "O", "O", "Ga", "Ga", "Ga", "Ga", "O", "O", "O", "O", "Ga", "Ga", "Ga", "Ga", "O", "O", "O", "O", "O", "O", "O", "O", "Ga", "Ga", "Ga", "Ga", "O", "O", "O", "O", "Ga", "Ga", "Ga", "Ga", "O", "O", "O", "O", "O", "O", "O", "O", "Ga", "Ga", "Ga", "Ga", "O", "O", "O", "O", "Ga", "Ga", "Ga", "Ga", "O", "O", "O", "O", "O", "O", "O", "O", "Ga", "Ga", "Ga", "Ga", "O", "O", "O", "O", "Ga", "Ga", "Ga", "Ga", "O", "O", "O", "O", "O", "O", "O", "O", "Ga", "Ga", "Ga", "Ga", "O", "O", "O", "O", "Ga", "Ga", "Ga", "Ga", "O", "O", "O", "O", "O", "O", "O", "O", "Ga", "Ga", "Ga", "Ga", "O", "O", "O", "O", "Ga", "Ga", "Ga", "Ga", "O", "O", "O", "O", "O", "O", "O", "O", "Ga", "Ga", "Ga", "Ga", "O", "O", "O", "O", "Ga", "Ga", "Ga", "Ga", "O", "O", "O", "O", "Bi", "Bi", "Bi", "Bi", "Bi", "Bi", "Bi", "Bi", "Bi", "Bi", "Bi", "Bi", "Bi", "Bi", "Bi", "Bi", "Bi", "Bi", "Bi", "Bi", "Bi", "Bi", "Bi"], "cartesian_positions_angstrom": [[0.108, 9.659, -12.942], [-2.965, 9.854, -12.939], [-2.986, 6.181, -12.81], [0.011, 0.522, -12.269], [-0.082, 4.715, -12.186], [0.011, 6.32, -10.704], [3.157, 6.25, -10.704], [-6.202, 6.261, -10.696], [-3.051, 6.263, -10.678], [-3.041, 9.51, -10.215], [1.468, 3.369, -10.124], [0.017, 9.478, -10.222], [-1.454, 3.399, -10.163], [-4.601, 8.49, -10.0], [-2.97, 2.382, -9.946], [-1.52, 8.498, -9.866], [0.003, 2.307, -9.764], [1.551, 6.605, -9.576], [-4.597, 6.582, -9.554], [-1.505, 6.607, -9.503], [-0.008, 0.429, -9.317], [-4.576, 4.693, -8.894], [1.541, 4.722, -8.848], [-1.514, 4.712, -8.815], [-3.049, 10.773, -8.808], [-3.059, 6.755, -8.141], [0.02, 6.767, -8.126], [-6.056, 6.729, -8.089], [3.019, 6.744, -8.086], [-3.037, 4.864, -7.435], [-0.005, 4.878, -7.411], [-1.51, 10.935, -7.413], [3.03, 4.829, -7.398], [-3.039, 2.951, -7.142], [-4.567, 9.047, -7.144], [-1.518, 9.046, -7.104], [0.005, 2.954, -7.097], [-3.044, 8.065, -6.803], [0.011, 8.077, -6.796], [-1.524, 1.976, -6.789], [-6.082, 8.078, -6.78], [-3.036, 11.33, -6.271], [-4.554, 5.195, -6.28], [1.517, 5.208, -6.267], [-1.524, 5.23, -6.266], [0.005, 7.607, -5.033], [-1.52, 1.482, -5.033], [-3.043, 7.607, -5.035], [-6.077, 7.598, -5.026], [-3.038, 10.878, -4.484], [-4.557, 4.751, -4.484], [1.519, 4.751, -4.484], [-1.519, 4.751, -4.484], [0.0, 3.757, -4.196], [-4.557, 9.885, -4.196], [-3.038, 3.757, -4.196], [-1.519, 9.885, -4.196], [0.0, 1.848, -3.866], [-4.557, 7.976, -3.866], [1.519, 7.976, -3.866], [-1.519, 7.976, -3.866], [-3.038, 12.213, -3.178], [-4.557, 6.085, -3.178], [1.519, 6.085, -3.178], [-1.519, 6.085, -3.178], [0.0, 8.141, -2.462], [-1.519, 2.013, -2.462], [-3.038, 8.141, -2.462], [-6.076, 8.141, -2.462], [0.0, 6.251, -1.775], [3.038, 6.251, -1.775], [-3.038, 6.251, -1.775], [-6.076, 6.251, -1.775], [0.0, 4.341, -1.445], [3.038, 4.341, -1.445], [-3.038, 4.341, -1.445], [-1.519, 10.469, -1.445], [0.0, 9.476, -1.156], [-1.519, 3.348, -1.156], [-3.038, 9.476, -1.156], [1.519, 3.348, -1.156], [0.0, 0.476, -0.616], [-4.557, 6.604, -0.616], [1.519, 6.604, -0.616], [-1.519, 6.604, -0.616], [0.0, 9.008, 0.616], [-1.519, 2.88, 0.616], [-3.038, 9.008, 0.616], [1.519, 2.88, 0.616], [0.0, 0.008, 1.156], [-4.557, 6.136, 1.156], [1.519, 6.136, 1.156], [-1.519, 6.136, 1.156], [0.0, 5.143, 1.445], [3.038, 5.143, 1.445], [-3.038, 5.143, 1.445], [-6.076, 5.143, 1.445], [0.0, 3.233, 1.775], [-4.557, 9.361, 1.775], [-3.038, 3.233, 1.775], [-1.519, 9.361, 1.775], [0.0, 1.343, 2.462], [-4.557, 7.471, 2.462], [1.519, 7.471, 2.462], [-1.519, 7.471, 2.462], [0.0, 9.527, 3.178], [-1.519, 3.399, 3.178], [-3.038, 9.527, 3.178], [1.519, 3.399, 3.178], [0.0, 7.636, 3.866], [-1.519, 1.509, 3.866], [-3.038, 7.636, 3.866], [-6.076, 7.636, 3.866], [0.0, 5.727, 4.196], [3.038, 5.727, 4.196], [-3.038, 5.727, 4.196], [-6.076, 5.727, 4.196], [-4.557, 4.734, 4.484], [-1.519, 4.734, 4.484], [-3.038, 10.861, 4.484], [1.519, 4.734, 4.484], [0.0, 1.888, 5.027], [-4.559, 8.009, 5.028], [1.521, 8.005, 5.036], [-1.516, 8.003, 5.032], [-4.555, 4.272, 6.274], [-1.521, 4.286, 6.278], [-3.039, 10.384, 6.255], [1.515, 4.289, 6.276], [-4.559, 7.522, 6.785], [0.007, 1.416, 6.786], [-1.517, 7.523, 6.791], [1.525, 7.535, 6.798], [-3.039, 6.54, 7.103], [-6.079, 6.538, 7.098], [0.007, 6.553, 7.133], [3.049, 6.556, 7.128], [3.044, 4.64, 7.398], [-1.52, 10.753, 7.405], [-0.003, 4.65, 7.427], [-3.041, 4.641, 7.431], [-4.568, 8.86, 8.095], [-0.004, 2.748, 8.104], [-1.519, 8.851, 8.11], [-3.044, 2.737, 8.122], [-3.037, 10.903, 8.777], [1.525, 4.811, 8.861], [-1.513, 4.796, 8.864], [-4.567, 4.784, 8.863], [-3.029, 8.976, 9.466], [1.553, 2.919, 9.477], [-1.503, 2.897, 9.488], [0.012, 9.011, 9.513], [-3.084, 7.089, 9.83], [-6.128, 7.134, 9.826], [2.992, 7.13, 9.924], [-0.044, 7.109, 9.937], [4.52, 6.116, 10.065], [-4.613, 6.115, 10.192], [1.466, 6.094, 10.24], [-1.579, 6.093, 10.226], [0.051, 3.22, 10.662], [-1.506, 9.324, 10.681], [-4.503, 9.322, 10.686], [-2.99, 3.23, 10.686], [-3.774, 10.697, 12.227], [0.409, 2.63, 12.69], [-2.686, 2.832, 12.788], [-1.29, 9.092, 12.844], [-5.099, 6.037, 12.908], [-2.005, 5.842, 12.97], [1.201, 5.68, 13.044], [0.174, 9.16, 16.206], [-0.235, 4.519, 16.236], [3.982, 6.115, 16.108], [-4.028, 7.663, 16.118], [0.991, 2.04, 17.734], [-2.472, 9.775, 17.688], [-2.874, 5.2, 17.716], [1.39, 6.653, 17.698], [-1.343, 7.418, 20.201], [-1.769, 2.831, 20.216], [2.446, 4.355, 20.187], [-5.555, 5.82, 20.227], [3.974, 6.495, 21.763], [-3.968, 7.959, 21.696], [0.204, 9.482, 21.827], [-0.166, 4.925, 21.744]]}, "structure_relaxed_in_r2scan": {"lattice_angstrom": [[4.557, 6.128, 0.0], [-7.596, 6.128, 0.0], [-2.584, 0.216, 37.242]], "species": ["Bi", "Bi", "Bi", "Bi", "Bi", "O", "O", "O", "O", "Ga", "Ga", "Ga", "Ga", "O", "O", "O", "O", "Ga", "Ga", "Ga", "Ga", "O", "O", "O", "O", "O", "O", "O", "O", "Ga", "Ga", "Ga", "Ga", "O", "O", "O", "O", "Ga", "Ga", "Ga", "Ga", "O", "O", "O", "O", "O", "O", "O", "O", "Ga", "Ga", "Ga", "Ga", "O", "O", "O", "O", "Ga", "Ga", "Ga", "Ga", "O", "O", "O", "O", "O", "O", "O", "O", "Ga", "Ga", "Ga", "Ga", "O", "O", "O", "O", "Ga", "Ga", "Ga", "Ga", "O", "O", "O", "O", "O", "O", "O", "O", "Ga", "Ga", "Ga", "Ga", "O", "O", "O", "O", "Ga", "Ga", "Ga", "Ga", "O", "O", "O", "O", "O", "O", "O", "O", "Ga", "Ga", "Ga", "Ga", "O", "O", "O", "O", "Ga", "Ga", "Ga", "Ga", "O", "O", "O", "O", "O", "O", "O", "O", "Ga", "Ga", "Ga", "Ga", "O", "O", "O", "O", "Ga", "Ga", "Ga", "Ga", "O", "O", "O", "O", "O", "O", "O", "O", "Ga", "Ga", "Ga", "Ga", "O", "O", "O", "O", "Ga", "Ga", "Ga", "Ga", "O", "O", "O", "O", "Bi", "Bi", "Bi", "Bi", "Bi", "Bi", "Bi", "Bi", "Bi", "Bi", "Bi", "Bi", "Bi", "Bi", "Bi", "Bi", "Bi", "Bi", "Bi", "Bi", "Bi", "Bi", "Bi"], "cartesian_positions_angstrom": [[0.038, 9.696, -12.939], [-3.062, 9.856, -12.912], [-3.161, 6.25, -12.819], [0.037, 0.519, -12.262], [-0.042, 4.739, -12.165], [0.015, 6.34, -10.702], [3.166, 6.279, -10.685], [-6.197, 6.262, -10.668], [-3.058, 6.272, -10.666], [-3.049, 9.513, -10.195], [1.482, 3.395, -10.186], [0.017, 9.492, -10.218], [-1.448, 3.407, -10.181], [-4.6, 8.499, -9.922], [-2.972, 2.394, -9.92], [-1.519, 8.51, -9.837], [0.014, 2.325, -9.753], [1.562, 6.615, -9.571], [-4.594, 6.596, -9.544], [-1.511, 6.619, -9.51], [-0.004, 0.456, -9.304], [-4.575, 4.698, -8.867], [1.546, 4.729, -8.837], [-1.512, 4.72, -8.811], [-3.046, 10.783, -8.781], [-3.055, 6.762, -8.125], [0.021, 6.776, -8.123], [-6.058, 6.734, -8.068], [3.024, 6.755, -8.067], [-3.036, 4.875, -7.441], [0.003, 4.888, -7.432], [-1.511, 10.948, -7.412], [3.029, 4.84, -7.405], [-3.04, 2.964, -7.115], [-4.561, 9.064, -7.098], [-1.516, 9.06, -7.074], [0.006, 2.968, -7.079], [-3.04, 8.075, -6.802], [0.011, 8.085, -6.8], [-1.522, 1.992, -6.788], [-6.08, 8.094, -6.782], [-3.037, 11.335, -6.255], [-4.552, 5.197, -6.267], [1.516, 5.211, -6.257], [-1.519, 5.225, -6.259], [0.005, 7.622, -5.025], [-1.52, 1.5, -5.024], [-3.041, 7.62, -5.024], [-6.078, 7.616, -5.018], [-3.038, 10.878, -4.484], [-4.557, 4.751, -4.484], [1.519, 4.751, -4.484], [-1.519, 4.751, -4.484], [0.0, 3.757, -4.196], [-4.557, 9.885, -4.196], [-3.038, 3.757, -4.196], [-1.519, 9.885, -4.196], [0.0, 1.848, -3.866], [-4.557, 7.976, -3.866], [1.519, 7.976, -3.866], [-1.519, 7.976, -3.866], [-3.038, 12.213, -3.178], [-4.557, 6.085, -3.178], [1.519, 6.085, -3.178], [-1.519, 6.085, -3.178], [0.0, 8.141, -2.462], [-1.519, 2.013, -2.462], [-3.038, 8.141, -2.462], [-6.076, 8.141, -2.462], [0.0, 6.251, -1.775], [3.038, 6.251, -1.775], [-3.038, 6.251, -1.775], [-6.076, 6.251, -1.775], [0.0, 4.341, -1.445], [3.038, 4.341, -1.445], [-3.038, 4.341, -1.445], [-1.519, 10.469, -1.445], [0.0, 9.476, -1.156], [-1.519, 3.348, -1.156], [-3.038, 9.476, -1.156], [1.519, 3.348, -1.156], [0.0, 0.476, -0.616], [-4.557, 6.604, -0.616], [1.519, 6.604, -0.616], [-1.519, 6.604, -0.616], [0.0, 9.008, 0.616], [-1.519, 2.88, 0.616], [-3.038, 9.008, 0.616], [1.519, 2.88, 0.616], [0.0, 0.008, 1.156], [-4.557, 6.136, 1.156], [1.519, 6.136, 1.156], [-1.519, 6.136, 1.156], [0.0, 5.143, 1.445], [3.038, 5.143, 1.445], [-3.038, 5.143, 1.445], [-6.076, 5.143, 1.445], [0.0, 3.233, 1.775], [-4.557, 9.361, 1.775], [-3.038, 3.233, 1.775], [-1.519, 9.361, 1.775], [0.0, 1.343, 2.462], [-4.557, 7.471, 2.462], [1.519, 7.471, 2.462], [-1.519, 7.471, 2.462], [0.0, 9.527, 3.178], [-1.519, 3.399, 3.178], [-3.038, 9.527, 3.178], [1.519, 3.399, 3.178], [0.0, 7.636, 3.866], [-1.519, 1.509, 3.866], [-3.038, 7.636, 3.866], [-6.076, 7.636, 3.866], [0.0, 5.727, 4.196], [3.038, 5.727, 4.196], [-3.038, 5.727, 4.196], [-6.076, 5.727, 4.196], [-4.557, 4.734, 4.484], [-1.519, 4.734, 4.484], [-3.038, 10.861, 4.484], [1.519, 4.734, 4.484], [-0.0, 1.869, 5.02], [-4.559, 7.992, 5.018], [1.52, 7.99, 5.025], [-1.518, 7.987, 5.022], [-4.556, 4.271, 6.264], [-1.524, 4.287, 6.27], [-3.041, 10.383, 6.246], [1.516, 4.286, 6.265], [-4.562, 7.508, 6.784], [0.003, 1.401, 6.791], [-1.52, 7.51, 6.791], [1.522, 7.523, 6.798], [-3.042, 6.528, 7.08], [-6.082, 6.524, 7.071], [0.004, 6.54, 7.103], [3.044, 6.542, 7.1], [3.043, 4.629, 7.41], [-1.522, 10.743, 7.415], [-0.004, 4.641, 7.436], [-3.043, 4.632, 7.443], [-4.572, 8.849, 8.08], [-0.009, 2.74, 8.092], [-1.522, 8.842, 8.094], [-3.046, 2.726, 8.109], [-3.037, 10.896, 8.772], [1.523, 4.802, 8.842], [-1.515, 4.788, 8.856], [-4.566, 4.778, 8.847], [-3.032, 8.962, 9.456], [1.546, 2.9, 9.466], [-1.504, 2.881, 9.485], [0.011, 8.996, 9.5], [-3.089, 7.076, 9.814], [-6.133, 7.119, 9.798], [2.999, 7.115, 9.894], [-0.051, 7.094, 9.9], [4.526, 6.089, 10.117], [-4.622, 6.106, 10.207], [1.468, 6.096, 10.237], [-1.585, 6.082, 10.255], [0.048, 3.2, 10.647], [-1.507, 9.306, 10.646], [-4.517, 9.301, 10.657], [-2.999, 3.204, 10.668], [-3.829, 10.65, 12.238], [0.408, 2.701, 12.697], [-2.707, 2.922, 12.79], [-1.31, 9.113, 12.804], [-5.11, 5.988, 12.911], [-1.992, 5.862, 13.022], [1.17, 5.714, 13.052], [0.213, 9.145, 16.075], [-0.241, 4.5, 16.107], [4.032, 6.129, 15.949], [-3.979, 7.651, 16.009], [1.029, 2.021, 17.658], [-2.43, 9.763, 17.578], [-2.854, 5.149, 17.644], [1.436, 6.599, 17.58], [-1.335, 7.478, 20.054], [-1.794, 2.871, 20.107], [2.438, 4.399, 20.11], [-5.561, 5.844, 20.147], [3.987, 6.535, 21.705], [-3.942, 7.976, 21.634], [0.193, 9.5, 21.761], [-0.201, 4.972, 21.643]]}}], "notes_on_the_results": {"notes": ["the valence edge is the highest level on the k-mesh, without spin–orbit coupling, so the gap and the hole barrier may be a little over this method's converged values"]}, "run_times": ["structure search with the learned potential PET-MAD, 2 runs (188 atoms): 577 to 828 s each on 16 vCPUs (AMD EPYC).", "r²SCAN relaxation, 2 runs (188 atoms): 786 to 808 s each on 16 vCPUs (Intel Xeon).", "r²SCAN single point (188 atoms): 2,781 s on 16 vCPUs (Intel Xeon).", "r²SCAN single point (188 atoms): 432 s on 16 vCPUs (Intel Xeon)."]}